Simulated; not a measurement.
{"formula": "Cs3La2YO6", "space_group": "C2/m", "property": "effective masses", "method": {"name": "r²SCAN without spin–orbit coupling or phonons, as the bare bands' conductivity masses, averaged over each edge's carriers at 300 K", "program": "The DFT code and BoltzTraP2 26.3.1", "known_error": "We have no test on bands as narrow as its holes', whose masses depend strongly on the functional, and whose real carriers often hop as small polarons, while in our tests the electrons' masses of 12 semiconductors were 8% off HSE06's."}, "notes": ["A carrier's mass is the harmonic mean over directions.", "The distance to the next band is the least at one k-point, among the states within 0.1 eV of the edge.", "Coordinates of k are in the reciprocal axes of the conventional cell.", "The remaining notes are on the crystal's structure and ground state.", "The gap in r²SCAN is typically 20 to 30% too narrow, by our tests."], "values": {"electron_mass_mₑ": 0.54, "electron_masses_by_direction_mₑ": {"along b": 0.46, "at 2° from a": 0.47, "at 2° from the normal to the ab plane": 0.77}, "electron_density_of_states_mass_mₑ": 1.2, "effective_density_of_conduction_states_at_300_K_per_cm3": 3.2e+19, "conduction_bottom_at": "zone-boundary point k = (0, 1, 0)", "distance_to_the_next_conduction_band_eV": 1.02, "hole_mass_mₑ": 3.3, "hole_masses_by_direction_mₑ": {"at 17° from [10−1]": 1.8, "along b": 4.0, "at 10° from [101]": 8.9}, "hole_density_of_states_mass_mₑ": 6.0, "effective_density_of_valence_states_at_300_K_per_cm3": 3.7e+20, "valence_top_at": "near k = (0.11, 0.02, 0.24)", "distance_to_the_next_valence_band_eV": 0.02}, "structure": {"cell": {"a": 6.388, "b": 11.062, "c": 7.202, "beta": 107.16}, "sites": [["Cs", "2a", 0, 0, 0], ["Cs", "4g", 0, 0.3345, 0], ["La", "4h", 0, 0.1668, 0.5], ["Y", "2d", 0, 0.5, 0.5], ["O", "4i", 0.2381, 0, 0.6694], ["O", "8j", 0.2152, 0.3409, 0.6682]], "relaxed_in": "r²SCAN", "starting_structure": "a calculated one from the Alexandria database"}, "ground_state": {"method": "r²SCAN", "program": "dft", "energy_above_hull_meV_per_atom": 9, "magnetic_order": "none"}, "run_times": {"this_property": ["r²SCAN single point with band energies, 5 runs (12 atoms, 36 k-points): from 9 s (bands at 271 k-points) to 22 s (bands at 320 k-points) on 16 vCPUs, summing to 80 s.", "r²SCAN single point with band energies (12 atoms, 36 k-points, bands at 1 k-point): 11 s on 4 vCPUs (Intel Xeon).", "BoltzTraP2, band interpolation and Boltzmann transport (12 atoms, 8 bands, 567 irreducible k-points): 8 s on 4 vCPUs (AMD EPYC).", "Together these used 23 vCPU-minutes."]}}